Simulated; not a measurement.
{"formula": "Na2Cr2SiS6", "space_group": "C2/m", "property": "refractive index and optical absorption", "method": {"name": "r²SCAN by independent particles, moved to HSE06's gap, without excitons, local fields, phonons or spin–orbit coupling", "program": "dft", "known_error": "We have no test on magnets, and in our tests on 54 other crystals with direct gaps over 1.2 eV, it missed the refractive index measured below the gap by 3% on average."}, "notes": ["In a magnet one shift for all transitions is crude, and those within an ion's own shell, which colour many such crystals, are missing.", "HSE06 can open a false gap in a magnetic chalcogenide, pnictide or intermetallic compound of V, Cr, Fe, Co or Ni that is really a metal, or make a real gap far too wide: in one of our tests three times the measured one.", "The onsets share the error of HSE06's gap. In our tests on 44 magnetic insulators of 3d metals, HSE06 missed the measured gap, mostly an edge of absorption, by 0.7 eV on average, and was usually too wide.", "The remaining notes are on the crystal's structure and ground state.", "r²SCAN can choose the wrong magnetic order, or give one to a crystal that really has none."], "caution": "The crystal's structure or ground state is in some doubt; see the notes after the results.", "structure": {"cell": {"a": 6.035, "b": 10.353, "c": 6.952, "beta": 106.87}, "sites": [["Na", "4g", 0, 0.1708, 0], ["Cr", "4h", 0, 0.3343, 0.5], ["Si", "2c", 0, 0, 0.5], ["S", "4i", 0.2504, 0, 0.305], ["S", "8j", 0.2263, 0.1614, 0.6932]], "relaxed_in": "r²SCAN", "starting_structure": "a calculated one from the Alexandria database"}, "values": {"refractive_index_at_long_wavelengths": 2.51, "electronic_permittivity": 6.29, "refractive_index_at_589_nm": 2.71, "refractive_index_at_589_nm_by_polarisation": {"perpendicular to the ab plane": 2.41, "along b": 2.84, "along a": 2.86}, "birefringence_at_long_wavelengths": 0.318, "birefringence_at_589_nm": 0.444, "abbe_number": 8.2, "onset_of_direct_absorption_at_1_per_μm_eV": 2.98, "onset_above_band_gap_eV": 0.2, "onset_of_direct_absorption_at_10_per_μm_eV": 3.02, "direct_absorption_at_589_nm_per_μm": 0, "efficiency_of_an_ideal_solar_cell_0.5_μm_thick_by_direct_absorption_percent": 4.5}, "ground_state": {"method": "r²SCAN", "program": "dft", "energy_above_hull_meV_per_atom": 17, "magnetic_order": "antiferromagnetic"}, "notes_on_the_results": {"notes": ["Every transition is moved up by 0.72 eV, which makes the least direct gap 2.98 eV, as in HSE06. The band gap in HSE06 is 2.78 eV, and without phonons nothing is absorbed between the two.", "The transition across r²SCAN's least direct gap is weak: its Kane energy 2|p|²/m is 0.20 eV, as a mean over polarisations. The first transition at that point whose mean Kane energy is 1 eV or more lies 1.98 eV higher. But absorption is strong just above that gap, so the transition across the least direct gap doesn't describe the edge.", "The polarisations' onsets lie close together: their spread, from where one reaches 1 per μm to where all do, is 0.04 eV.", "Up to 10 eV, the mean ε₂, smoothed by 0.1 eV, has peaks of 6.6 at 4.0 eV, 8.0 at 5.4 eV, 7.2 at 7.9 eV and 5.9 at 9.4 eV.", "Sunlight (AM1.5G) offers 3.3 mA/cm² above the band gap of 2.78 eV, of which a film 500 nm thick on a mirror, with no reflection at its front, absorbs 2.0 by direct transitions. With only the radiative loss of a perfect absorber with that gap, a film's efficiency would be 4.5%.", "The remaining notes are on the crystal's structure and ground state.", "Without a U, the gap in r²SCAN of a compound with moments on an open d shell can be several times too narrow."]}, "run_times": {"this_property": ["HSE06 single point with band energies (22 atoms, 18 k-points, bands at 13 k-points, spin-polarised): 93 s on 16 vCPUs (Intel Xeon).", "r²SCAN single point with independent-particle optics (22 atoms, 90 k-points, 188 bands, k·p interpolation between the k-points, spin-polarised): 2.9 min on 16 vCPUs (Intel Xeon).", "r²SCAN single point with independent-particle optics (22 atoms, 90 k-points, 1 k-point for the optics, 55 empty bands, spin-polarised): 70 s on 16 vCPUs (Intel Xeon).", "Together these used 90 vCPU-minutes."]}}